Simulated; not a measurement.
{"material": "amorphous As₄₆Se₅₄", "nominal_atomic_percent": {"As": 46.0, "Se": 54.0}, "how_its_cells_were_made": "A learned potential (a NEP) cooled 6 melts of about 100 atoms (starting temperature 1200 K) at 0.7 K/ps, under 0.3 GPa, and another, PET-MAD, annealed them. VASP, in r²SCAN+rVV10 without spin, then relaxed each glass's atoms and volume at 0 K. The melts were cooled under a load, which was chosen to bring six trial glasses near their measured densities. So fast a quench leaves more disorder than a real glass has, and the composition may really crystallise or unmix.", "cell": "Number 5 of 6. One cell's values scatter about the glass's.", "atoms_in_the_cell": {"As": 46, "Se": 54}, "structure": {"method": "A learned potential's quench, last relaxed in r²SCAN+rVV10 by our DFT code.", "cubic_cell_side_angstrom": 14.221, "positions_angstrom": {"As": [[1.64, 10.92, 7.06], [8.96, 12.16, 6.73], [10.66, 9.29, 6.05], [10.95, 3.08, 7.2], [8.68, 12.31, 9.21], [4.27, 4.56, 8.07], [1.37, 1.09, 10.74], [9.56, 0.35, 11.9], [10.91, 7.42, 11.06], [3.32, 8.41, 2.43], [12.53, 6.83, 4.34], [5.51, 13.17, 1.54], [0.47, 1.19, 1.73], [7.22, 2.93, 6.91], [13.27, 8.3, 10.87], [0.4, 9.14, 0.03], [14.09, 11.24, 11.39], [5.66, 4.8, 0.25], [13.86, 9.79, 2.31], [0.37, 3.61, 9.5], [8.93, 0.45, 3.96], [0.92, 0.13, 8.52], [7.14, 7.88, 12.36], [8.15, 3.19, 1.89], [0.4, 5.09, 7.32], [4.11, 10.43, 0.03], [4.2, 7.3, 9.74], [2.01, 6.8, 10.82], [2.32, 12.13, 3.94], [1.32, 8.77, 3.87], [3.33, 0.0, 4.97], [8.06, 3.71, 9.18], [8.4, 6.95, 7.14], [11.68, 0.05, 2.4], [8.8, 8.33, 1.41], [6.52, 8.73, 4.23], [4.19, 1.5, 1.42], [8.57, 12.3, 3.29], [14.17, 2.55, 13.93], [9.36, 6.22, 0.07], [13.09, 13.55, 11.51], [2.17, 4.75, 1.84], [5.02, 1.22, 9.15], [11.09, 5.04, 10.4], [6.26, 9.91, 9.55], [11.62, 2.85, 13.73]], "Se": [[0.52, 7.52, 9.09], [11.27, 11.5, 6.67], [3.85, 9.69, 9.66], [11.34, 1.92, 11.49], [3.66, 0.61, 11.09], [6.07, 3.03, 10.39], [0.66, 6.46, 3.98], [6.66, 1.22, 3.96], [2.38, 4.4, 10.55], [9.84, 8.6, 8.23], [5.91, 4.78, 6.19], [10.33, 1.12, 0.62], [1.81, 11.1, 14.17], [14.13, 4.62, 0.97], [6.16, 4.51, 2.55], [10.85, 12.57, 11.83], [12.33, 3.18, 5.22], [11.52, 6.75, 13.36], [4.93, 6.93, 12.04], [2.11, 12.29, 8.98], [13.5, 13.41, 1.12], [4.85, 12.65, 13.51], [2.64, 5.74, 6.74], [7.84, 12.87, 1.07], [7.32, 3.09, 13.84], [12.85, 13.86, 9.11], [2.38, 0.13, 0.68], [3.7, 11.11, 5.66], [3.47, 2.32, 7.64], [11.56, 5.29, 8.05], [0.25, 2.91, 6.14], [6.56, 8.08, 0.48], [13.34, 4.76, 11.3], [6.24, 12.23, 9.0], [10.82, 12.02, 2.51], [4.54, 7.28, 4.12], [9.16, 3.73, 5.68], [12.07, 8.17, 2.42], [8.93, 0.43, 9.5], [5.67, 13.52, 5.02], [7.58, 6.1, 9.24], [3.42, 2.04, 3.65], [3.38, 3.52, 0.05], [0.44, 12.34, 5.52], [12.93, 8.48, 6.08], [12.82, 10.51, 13.38], [6.68, 8.62, 6.61], [6.8, 10.21, 11.89], [12.64, 10.29, 9.7], [2.92, 6.76, 0.74], [4.75, 10.99, 2.33], [9.45, 0.23, 6.29], [10.03, 4.8, 1.86], [8.33, 7.27, 3.54]]}}, "density": {"method": "The volume that VASP's r²SCAN+rVV10 gave after the learned potential's quench.", "known_error": "It was about 4% under the measured density in 32 chalcogenide glasses and films.", "g_per_cm3": 4.45}, "thermal_conductivity": {"method": "Calculated by the harmonic theory of Allen and Feldman, in r²SCAN+rVV10 without spin, by our plane-wave PAW DFT code. That relaxed the cell's atoms again at its volume, to 0.003 eV/Å, and found its force constants by perturbation theory, at 300 eV and Γ. They were interpolated to 4×4×4 wavevectors, with the long-ranged forces of the Born charges. A mode's diffusivity sums its couplings to the others by the heat flux, and we gave that sum's delta function a Gaussian's standard deviation of 0.38 meV, which is four spacings of the lower half of the modes. The modes have Bose–Einstein statistics, and the structure is frozen at every temperature. Anharmonicity, the long free paths of sound waves, any electrons' heat and a film's interfaces are left out.", "known_error": "It usually reads low, and it failed its check on changes. For about 35 chalcogenide glasses and films at room temperature, it gave a median of about 0.75 of the measured value, and 0.6 to 1.15 for eight in ten. Most bulk selenides read about 0.7, as did Ge₂Sb₂Te₅, the best-measured film, while one laboratory's films and two Te-rich glasses mostly read high. It followed the changes among bulk Ge–Ga–Se glasses, but among like tellurides it did worse than assuming none. Other temperatures are unchecked, and many such glasses soften or crystallise below 600 K.", "at_300_k_w_per_m_k": 0.164, "along_x_y_and_z_at_300_k_w_per_m_k": [0.21, 0.155, 0.129], "by_temperature_w_per_m_k": {"100 K": 0.147, "150 K": 0.157, "200 K": 0.161, "250 K": 0.163, "300 K": 0.164, "400 K": 0.166, "500 K": 0.166, "600 K": 0.167}}, "dielectric_response": {"method": "Perturbation theory in r²SCAN+rVV10 by our DFT code, on one shifted k-point, with the ions' part from the harmonic modes at Γ. One soft mode can dominate that part in a cell.", "known_error": "These weren't checked against measurements, and defect levels in a quenched cell's gap can inflate them. In 99 chalcogenide cells the electronic constant was a median 6% above that of a method in VASP, and the static one 9%. In this cell, the program warned that the k-points may be too few for this response.", "electronic_dielectric_constant": 9.63, "static_dielectric_constant": 13.9, "mean_born_charges_e": {"As": 1.39, "Se": -1.19}}, "run_times": ["r²SCAN+rVV10 relaxation, perturbation theory with a field and Allen–Feldman sums in our DFT code (100 atoms): 930 s on 16 vCPUs (AMD EPYC)."]}